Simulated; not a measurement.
{"formula": "InHfF5", "space_group": "Immm", "property": "relaxed structure and formation energy", "method": {"name": "r²SCAN+rVV10", "program": "dft", "known_error": "On layered crystals in our tests, it missed measured formation enthalpies by 0.08 eV per atom and volumes by 1.9% on average; but in 131 F-rich crystals, r²SCAN+rVV10, mostly without a U, made every volume smaller than the measured one, by 6% on average. Its competing phases and elements may have used any of our builds. Put on one zero, their energies agreed within 0.13 meV per atom in nine of ten, but about one magnetic run in fifty ended in another state."}, "notes": ["The values with spin–orbit coupling rest on a further run, with no atom moved. All the others leave it out.", "The hull is built from a list of measured and predicted phases of these elements, in the same method. Most of those were relaxed by a learned potential and then loosely by DFT, which in a few left the potential's cell as it was.", "In our tests the cohesive energies of 22 transition metals missed by 0.4 eV per atom on average, and a compound carries its elements' errors in proportion.", "A label such as F1 counts that element's sites, in the structure's order.", "The formation energy is relative to fcc In, hcp Hf and F₂ molecules.", "The gap of a halide in r²SCAN+rVV10 is typically 25 to 35% too narrow, by our tests."], "values": {"formation_energy_eV_per_atom": -3.312, "energy_above_hull_meV_per_atom": 176, "cohesive_energy_eV_per_atom": 5.28, "band_gap_eV": 4.44, "gap_is_direct": false, "least_direct_gap_eV": 4.64, "density_g_per_cm3": 5.62, "volume_Å3_per_atom": 16.39, "magnetic_order": "none", "formation_energy_with_spin_orbit_eV_per_atom": -3.307, "band_gap_with_spin_orbit_eV": 4.41, "least_direct_gap_with_spin_orbit_eV": 4.62, "dimensions_of_bonding": 2, "is_polar": false, "nearest_neighbours_Å": {"Hf–F": 1.97, "In–F": 3.03}, "neighbours": {"In": "14 F (8 at 3.03, 2 at 3.20 and 4 at 3.29 Å)", "Hf": "6 F (4 at 1.97 and 2 at 2.09 Å) [HfF₆ octahedron, angles 85 to 95°]", "F1": "2 Hf at 2.09 Å (180° apart) and 2 In at 3.20 Å", "F2": "1 Hf at 1.97 Å and 3 In (2 at 3.03 and 1 at 3.29 Å)"}, "shortest_distances_of_other_pairs_Å": {"In–Hf": 3.82}, "lowest_mixture_of_other_formulas": [{"formula": "InHf3F15", "space_group": "R-3c", "share_of_atoms": 0.905, "formation_energy_eV_per_atom": -3.855, "structure_is_by_analogy": true}, {"formula": "In", "share_of_atoms": 0.095}], "energy_above_that_mixture_meV_per_atom": 176}, "structure": {"cell": {"a": 4.187, "b": 6.394, "c": 8.571}, "sites": [["In", "2a", 0, 0, 0], ["Hf", "2c", 0.5, 0.5, 0], ["F", "2d", 0.5, 0, 0.5], ["F", "8l", 0, 0.2268, 0.345]], "relaxed_in": "r²SCAN+rVV10", "before_relaxation": {"source": "a calculated one from the Alexandria database", "space_group": "Immm", "cell": {"a": 4.181, "b": 6.644, "c": 9.573}, "sites": [["In", "2a", 0, 0, 0], ["Hf", "2c", 0.5, 0.5, 0], ["F", "2d", 0.5, 0, 0.5], ["F", "8l", 0, 0.2198, 0.3604]]}}, "notes_on_the_results": {"notes": ["DFT reaches this structure both by itself and after a learned potential has taken the relaxation's first steps. No distortion of lower symmetry was looked for, except any that an order of spins or orbitals brings, so the crystal may be unstable against one.", "Through its 14 F, In shares faces with 2 In and 4 Hf, edges with 8 In and 2 Hf, and corners with 2 In. Through its 6 F, Hf shares faces with 4 In, edges with 2 In, and corners with 2 Hf (Hf–F–Hf 180°).", "The strongest bonds, judged by their lengths, form layers, and the shortest contact between those is F–F at 2.67 Å.", "Another structure of this formula, one built by analogy with a form of TlZrF₅, in space group P2_1/c, lies 161 meV per atom below the crystal. That structure has a formation energy of −3.473 eV per atom and 14.4 Å³ per atom, and is listed with 28 atoms in its primitive cell. On its own mesh of k-points, that structure's gap is 3.2 eV in r²SCAN+rVV10.", "No moments survive from a start with parallel spins.", "The band gap is indirect, from the zone-boundary point k = (0.5, 0.5, 0.5) to the zone-boundary point k = (0, 0.5, 0.5). The least direct gap lies at the zone-boundary point k = (0, 0.5, 0.5). Here k is in the reciprocal axes of the conventional cell."]}, "run_times": {"relaxation_and_ground_state": ["The learned potential PET-MAD, first guess at the structure, which DFT may not use (7 atoms): 12 s on 4 vCPUs (Intel Xeon).", "r²SCAN+rVV10 single point, 3 runs (7 atoms): from 5 s (45 k-points) to 10 s (96 k-points, spin-polarised) on 4 vCPUs (AMD EPYC), summing to 24 s.", "r²SCAN+rVV10 relaxation, 3 runs (7 atoms): from 6 s (45 k-points, 2 steps) to 14 s (96 k-points, 8 steps) on 4 vCPUs (AMD EPYC), summing to 31 s.", "r²SCAN+rVV10 relaxation (7 atoms, 360 k-points, 2 steps): 6 s on 16 vCPUs (AMD EPYC).", "r²SCAN+rVV10 single point with band energies, 2 runs (7 atoms, 96 k-points): 6 s (bands at 11 k-points) and 9 s (bands at 103 k-points) on 4 vCPUs (AMD EPYC).", "r²SCAN+rVV10+SOC single point with band energies (7 atoms, 45 k-points, bands at 10 k-points): 8 s on 4 vCPUs (AMD EPYC).", "Together these used 7.6 vCPU-minutes."]}}